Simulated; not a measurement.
{"formula": "SrYPuO6", "space_group": "P-31c", "property": "Bader charges", "method": {"name": "r²SCAN+U (U = 1 eV on Pu), with Bader's analysis of the density", "program": "our DFT code", "known_error": "In our tests on over 100 crystals, our DFT code's and VASP's mean charges of an element differed by 0.01 e in the median, and by about 0.3 e at most, in perchlorates, where our DFT code's match a calculation with all the electrons."}, "notes": ["A Bader charge is not an oxidation state: in a salt it's usually smaller, and in an alloy it also counts how the atoms share the space.", "Our own script averages the atoms' charges, and gives any maximum of the density on a bond between two like atoms of a non-metal or metalloid to those atoms.", "The values leave out spin–orbit coupling.", "The remaining notes are on the crystal's structure and ground state.", "With spin–orbit coupling a gap in r²SCAN+U is usually too narrow, so it needn't be nearer the real one than the gap without.", "r²SCAN+U can choose the wrong magnetic order, or give one to a crystal that really has none."], "caution": "The crystal's structure or ground state is in some doubt; see the notes after the results.", "values": {"mean_charges_e": {"Sr": 1.7, "Y": 2.23, "Pu": 2.74, "O": -1.11}, "mean_basin_volumes_Å3": {"Sr": 18.1, "Y": 13.1, "Pu": 13.1, "O": 16.7}}, "structure": {"cell": {"a": 5.771, "c": 10.028}, "sites": [["Sr", "2b", 0, 0, 0], ["Y", "2c", "1/3", "2/3", 0.25], ["Pu", "2d", "2/3", "1/3", 0.25], ["O", "12i", 0.0335, 0.3832, 0.6423]], "relaxed_in": "r²SCAN+U (U = 1 eV on Pu)", "starting_structure": "a calculated one from the Alexandria database"}, "ground_state": {"method": "r²SCAN+U", "program": "our DFT code", "energy_above_hull_meV_per_atom": 89, "magnetic_order": "ferromagnetic", "kind_of_order_is_decided_in_this_method": false}, "notes_on_the_results": {"notes": ["The remaining notes are on the crystal's structure and ground state.", "The ground state's moments on plutonium are the spins alone, without the orbital moments that spin–orbit coupling brings. The real moments on plutonium, and their order, may be quite different, or they may vanish.", "The magnetic order is undecided, since the lowest states are too close to rank with confidence.", "The gap depends on the order: in r²SCAN+U and on the same k-points, another state, with opposed spins and no net moment, has a gap that is 0.08 eV wider."]}, "run_times": {"this_property": ["Our DFT code, r²SCAN+U single point with Bader charges (18 atoms, 196 k-points, spin-polarised): 29 s on 16 vCPUs (Intel Xeon)."]}}